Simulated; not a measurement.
{"formula": "C19H13BrO3S", "space_group": "P-1", "property": "point defect", "of": {"defect": "Br vacancy"}, "method": {"name": "r²SCAN+rVV10 supercell at one k-point, searched from several starting structures in PBEsol, corrected for its size, and set against HSE06's band edges", "program": "VASP 6.6.1, with our DFT code for the band edges and the permittivity, and pydefect 0.10.1 for the correction", "known_error": "Seven anion vacancies' levels were 0.6 eV from measured ones on average; formation energies were 0.5 eV off for Schottky and Frenkel pairs, nearly all in halides, and a like calculation of neutral oxygen vacancies was 0.8 eV off."}, "notes": ["Charges from +3 to −1 were calculated, in a supercell of 148 atoms whose images lie 11.6 Å apart. There, at one mean-value k-point, away from Γ, VASP relaxed eight defect structures with PBEsol, and then, with r²SCAN+rVV10, the best at each charge that the defect held. A relaxation stops, often at its first step in the second functional, once it is predicted to gain under 4 meV more in the first or 8 meV in the second, and that gain is counted. One that runs out of steps may have up to 50 meV left. The size correction (after Kumagai and Oba) uses a static permittivity of 2.8 to 3.9 by axis.", "The remaining notes are on the crystal's structure and ground state.", "In a crystal of molecules, the gap in r²SCAN+rVV10 was typically 35 to 45% narrower than by G₀W₀ in our tests."], "caution": "Some of these results are doubtful; see the notes after them.", "structure": {"cell": {"a": 6.767, "b": 10.85, "c": 11.089, "alpha": 109.08, "beta": 103.18, "gamma": 91.89}, "sites": [["C", "2i", 0.0184, 0.2287, 0.4026], ["C", "2i", 0.1022, 0.1244, 0.4335], ["C", "2i", 0.1275, 0.3526, 0.4481], ["C", "2i", 0.1948, 0.1844, 0.9051], ["C", "2i", 0.1905, 0.3677, 0.8227], ["C", "2i", 0.2157, 0.1342, 0.0056], ["C", "2i", 0.2141, 0.321, 0.9301], ["C", "2i", 0.2123, 0.4989, 0.8425], ["C", "2i", 0.2583, 0.221, 0.1365], ["C", "2i", 0.2572, 0.4096, 0.064], ["C", "2i", 0.2566, 0.5835, 0.973], ["C", "2i", 0.2795, 0.355, 0.1649], ["C", "2i", 0.2762, 0.5469, 0.0838], ["C", "2i", 0.3023, 0.1442, 0.5092], ["C", "2i", 0.3134, 0.6715, 0.1922], ["C", "2i", 0.3176, 0.7694, 0.1388], ["C", "2i", 0.3264, 0.3724, 0.5253], ["C", "2i", 0.3493, 0.9142, 0.1909], ["C", "2i", 0.4138, 0.2677, 0.554], ["H", "2i", 0.0165, 0.0281, 0.398], ["H", "2i", 0.062, 0.4322, 0.4211], ["H", "2i", 0.1632, 0.119, 0.8033], ["H", "2i", 0.1528, 0.2964, 0.7235], ["H", "2i", 0.1988, 0.0288, 0.9835], ["H", "2i", 0.1953, 0.5376, 0.7628], ["H", "2i", 0.2023, 0.9538, 0.1872], ["H", "2i", 0.2741, 0.1829, 0.2169], ["H", "2i", 0.3099, 0.4197, 0.2661], ["H", "2i", 0.37, 0.0618, 0.5292], ["H", "2i", 0.4128, 0.4686, 0.5603], ["H", "2i", 0.4265, 0.9481, 0.1293], ["H", "2i", 0.4397, 0.9528, 0.2924], ["O", "2i", 0.228, 0.602, 0.3802], ["O", "2i", 0.2526, 0.8382, 0.402], ["O", "2i", 0.2828, 0.7166, 0.0065], ["S", "2i", 0.3256, 0.7112, 0.3598], ["Br", "2i", 0.2482, 0.7976, 0.7089]], "relaxed_in": "r²SCAN+rVV10", "starting_structure": "a measured one from the Crystallography Open Database"}, "values": {"host_band_gap_eV": 3.52, "stable_charges": [0, -1], "transition_levels": [{"charges": "0/-1", "above_valence_band_eV": 2.91, "below_conduction_band_eV": 0.61}], "formation_energy_with_fermi_level_at_valence_band_top_eV": {"0": 1.74, "-1": 4.65}, "formation_energy_with_fermi_level_in_mid_gap_eV": 1.74, "growth_for_these_energies": {"chemical_potentials_from_elements_at_0_K_eV": {"Br": -0.73}, "in_equilibrium_with": ["the phases into which the crystal would decompose, in its place", "elemental C", "solid CH₄ from the Materials Project", "solid (H₃O)Br·2H₂O from the Materials Project", "solid (H₃O)Br·3H₂O from the Materials Project"]}, "unpaired_electrons": {"0": 1, "-1": 0}, "capture_of_a_carrier": {"charge_before": -1, "captures": "hole", "zero_phonon_line_eV": 2.91, "relaxation_energy_eV": 0.6, "mean_phonon_energy_meV": 111, "huang_rhys_factor": null, "classical_barrier_to_nonradiative_capture_eV": 2.22, "emission_peak_if_radiative_eV": 2.31, "emission_width_at_300_K_eV": 0.62}}, "ground_state": {"method": "r²SCAN+rVV10", "program": "our DFT code", "energy_above_hull_meV_per_atom": 237, "magnetic_order": "none"}, "notes_on_the_results": {"notes": ["Aligned by the mean electrostatic potential, HSE06's valence-band top lies 0.29 eV below r²SCAN+rVV10's, and its conduction-band bottom 0.35 eV above r²SCAN+rVV10's, whose gap is 2.88 eV with the supercell's settings. Unless it is said below, a deep level stays put while those edges move, so its depth changes by that edge's shift.", "At a charge of 0, with one unpaired electron and 72% of the atoms' spin on one C, its nearest C (at first 1.89 Å away) moves by under 0.05 Å on average. At a charge of −1, its nearest C (at first 1.89 Å away) moves about 0.2 Å inwards.", "By these energies the crystal can't form from Br₂, H₂ and O₂ at 1000 K and 1 bar (−1.08 eV for Br, −0.71 eV for H and −1.10 eV for O), so, of the growths that its competing phases allow, the one that needs the least of those gases is taken, whether or not it is the best. These energies put the crystal 237 meV per atom above its competing phases of other formulas, so it is taken as level with them, which narrows the chemical potentials' range or fixes them.", "At a charge of −1 the defect can capture a hole from the valence-band top, which frees 2.91 eV. The atoms then move, by 2.3 amu^½ Å in mass-weighted distance, and give 0.60 eV to phonons, so the emission peaks at 2.31 eV. Of that relaxation, 0.05 eV is the correction for the cell's size, mostly for the ions' polarisation beyond it. The motion and its forces are only those within the cell. By the forces that set off that motion, the phonons' mean energy is 111 meV, and so the Huang–Rhys factor is 5.4. That makes the band 0.61 eV wide at half its height in the cold, and 0.62 eV at 300 K. The two states' parabolas cross 2.2 eV up, which is the classical barrier to capture without light. Any error in HSE06's gap passes into these energies. Stiff modes rule the phonons' mean energy, and far softer ones the atoms' motion, so that Huang–Rhys factor can't be trusted. In our tests in GaN, this method's emission peaks were 0.15 to 0.9 eV too low.", "These numbers aren't settled, and are only for information. With the Fermi level at the valence-band top, the formation energy came out at 3.17 eV at a charge of +1.", "No growth is in equilibrium with so unstable a crystal. Its own atoms' chemical potentials are on average 0.24 eV higher than those that are used, and one element's may be many times that, which would shift the formation energies, but not the levels.", "HSE06 often makes so wide a gap too narrow, by a few tenths of an eV or, in the widest, by over 2 eV, so levels may lie further from one edge or both than is given, and one just inside the true gap may be missed. The edges' error also passes into the formation energies of charged states, and of those with a shallow or localised carrier."]}, "run_times": {"this_property": ["Our DFT code, r²SCAN single point, 2 runs (74 atoms): 19 s (16 k-points) and 40 s (60 k-points) on 16 vCPUs (Intel Xeon).", "Our DFT code, r²SCAN single point with band energies, 3 runs (74 atoms): from 35 s (16 k-points, bands at 15 k-points) to 62 s (16 k-points, bands at 77 k-points) on 16 vCPUs (Intel Xeon), summing to 2.3 min.", "Our DFT code, HSE06 single point with band energies (74 atoms, 12 k-points, bands at 1 k-point): 4.8 min on 32 vCPUs (Intel Xeon).", "Our DFT code, r²SCAN DFPT Γ-point phonons, permittivity and Born charges with their ground state (74 atoms, 36 k-points, further k-points of its own for the field's response): 12 min on 16 vCPUs (Intel Xeon).", "pydefect, finite-size charge corrections, 9 runs: 2 to 3 s each on 4 vCPUs, summing to 25 s.", "Its runs, timed or not, include those on the perfect crystal, and any on an element, but not those behind its hull of competing phases."]}}